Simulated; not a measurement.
{"formula": "Ac4O2S3F2", "space_group": "P-3m1", "property": "phonon spectrum", "method": {"name": "harmonic phonons by finite displacements in r²SCAN", "program": "The DFT code for the forces and phonopy 4.13 for the interpolation, with our own scripts for the force constants and sums", "known_error": "In our tests of r²SCAN on insulators without moments, the highest optical frequency at Γ, without any longitudinal shift, was typically 1.3% from the measured one (91 crystals) and the entropy at 298 K 1.2% (62), with nine in ten within about 6 and 4%, but one soft polar mode was 30% too low."}, "notes": ["The force constants are from frozen waves at 4 distinct wavevectors, on a superlattice that is at least 8 Å across.", "The LO–TO splitting is from Born charges and ε∞ found by perturbation theory with r²SCAN.", "The optical frequencies at Γ are without the shift of the longitudinal modes.", "On a superlattice under 10 Å across the displacements may be off by 5% or more, since it has few of the long waves on which they rest.", "The sums over the modes are given whether or not the crystal survives to each temperature, and leave out anharmonicity and thermal expansion.", "An instability between the calculated wavevectors could be missed, as could a weak one to a uniform strain.", "The Debye temperature is that of a Debye spectrum with the same mean frequency, and can lie far from the usual one, which rests on the sound waves.", "The dispersion's lines are in the reciprocal axes of the conventional cell, and run from Γ up to the wave that doubles the primitive cell. A point with * is interpolated, which is least sure for the lowest branches, and can make a real mode imaginary. At ζ = 0 the longitudinal modes have their shift for that direction. On a superlattice under 10 Å across, a low mode with * can be off by half or more, as one was in our test of HfVGe.", "The vibrations are calculated without spin–orbit coupling, which can shift them with such heavy atoms.", "The remaining notes are on the crystal's structure and ground state.", "The gap in r²SCAN is typically 20 to 30% too narrow, by our tests.", "With spin–orbit coupling a gap in r²SCAN is usually too narrow, so it needn't be nearer the real one than the gap without."], "values": {"has_imaginary_modes": false, "highest_frequency_cm-1": 505, "optical_frequencies_at_gamma_cm-1": [47, 47, 53, 53, 75, 76, 76, 86, 145, 146, 170, 170, 175, 175, 178, 178, 216, 230, 263, 263, 278, 282, 312, 312, 328, 328, 328, 328, 366, 460], "highest_longitudinal_frequency_at_gamma_cm-1": 505, "frequencies_at_zone_boundary_cm-1": {"A": [26, 26, 29, 29, 41, 46, 61, 61, 74, 74, 97, 144, 170, 170, 176, 176, 178, 178, 208, 216, 263, 263, 279, 280, 285, 312, 312, 328, 328, 328, 328, 366, 505], "L": [66, 68, 70, 76, 77, 80, 90, 97, 107, 130, 137, 143, 158, 164, 171, 184, 190, 196, 199, 202, 219, 220, 233, 247, 296, 299, 315, 320, 321, 363, 364, 403, 434], "M": [67, 68, 70, 76, 77, 82, 90, 97, 106, 130, 133, 149, 155, 164, 171, 183, 190, 194, 201, 202, 220, 222, 231, 247, 296, 299, 315, 320, 321, 364, 364, 403, 434]}, "dispersion_cm-1": {"(ζ, 0, 0)": {"ζ = 0": [0, 0, 0, 47, 47, 53, 53, 75, 75, 75, 86, 145, 146, 170, 175, 175, 176, 178, 216, 217, 230, 263, 278, 282, 306, 312, 312, 328, 328, 328, 366, 404, 460], "ζ = 1/4*": [51, 53, 63, 66, 68, 71, 84, 91, 103, 112, 116, 129, 142, 148, 170, 179, 185, 195, 201, 226, 234, 236, 242, 242, 304, 313, 317, 322, 326, 356, 373, 413, 433], "ζ = 1/2": [67, 68, 70, 76, 77, 82, 90, 97, 106, 130, 133, 149, 155, 164, 171, 183, 190, 194, 201, 202, 220, 222, 231, 247, 296, 299, 315, 320, 321, 364, 364, 403, 434]}, "(ζ, ζ, 0)": {"ζ = 0": [0, 0, 0, 47, 47, 53, 53, 75, 75, 75, 86, 145, 146, 170, 175, 175, 176, 178, 216, 217, 230, 263, 278, 282, 306, 312, 312, 328, 328, 328, 366, 404, 460], "ζ = 1/3*": [63, 63, 84, 84, 101, 115, 117, 123, 123, 127, 127, 130, 132, 132, 188, 188, 192, 202, 202, 203, 204, 231, 231, 266, 266, 281, 342, 342, 342, 342, 369, 396, 396], "ζ = 1/2": [67, 68, 70, 76, 77, 82, 90, 97, 106, 130, 133, 149, 155, 164, 171, 183, 190, 194, 201, 202, 220, 222, 231, 247, 296, 299, 315, 320, 321, 364, 364, 403, 434]}, "(0, 0, ζ)": {"ζ = 0": [0, 0, 0, 47, 47, 53, 53, 75, 75, 75, 86, 145, 170, 170, 175, 175, 178, 178, 207, 216, 263, 263, 277, 282, 285, 312, 312, 328, 328, 328, 328, 366, 505], "ζ = 1/4*": [14, 14, 22, 40, 40, 58, 58, 63, 75, 75, 93, 144, 170, 170, 176, 176, 178, 178, 208, 216, 263, 263, 278, 281, 285, 312, 312, 328, 328, 328, 328, 366, 505], "ζ = 1/2": [26, 26, 29, 29, 41, 46, 61, 61, 74, 74, 97, 144, 170, 170, 176, 176, 178, 178, 208, 216, 263, 263, 279, 280, 285, 312, 312, 328, 328, 328, 328, 366, 505]}}, "density_of_states": {"bin_width_cm-1": 40, "percent_of_modes": [1, 15, 13, 13, 13, 13, 5, 6, 11, 4, 5, 0, 0]}, "mean_frequency_cm-1": 200, "mean_frequency_by_element_cm-1": {"Ac": 100, "O": 323, "S": 202, "F": 275}, "debye_temperature_of_the_mean_frequency_K": 384, "widest_gap_cm-1": 0, "zero_point_energy_meV_per_atom": 37.2, "vibrational_free_energy_meV_per_atom": {"50 K": 37, "100 K": 33, "200 K": 16, "298 K": -12, "600 K": -138, "1000 K": -363}, "vibrational_entropy_J_per_K_mol_atoms": {"50 K": 3.4, "100 K": 10.4, "200 K": 22.4, "298 K": 31.1, "600 K": 47.7, "1000 K": 60.2}, "isochoric_heat_capacity_J_per_K_mol_atoms": {"50 K": 6.5, "100 K": 13.8, "200 K": 20.5, "298 K": 22.7, "600 K": 24.3, "1000 K": 24.7}, "isochoric_specific_heat_at_298_K_J_per_g_K": 0.232, "mean_on_site_force_constant_N_per_m": {"Ac": 164, "O": 104, "S": 82, "F": 94}, "rms_displacement_along_one_axis_at_298_K_Å": {"Ac": 0.073, "O": 0.088, "S": 0.089, "F": 0.103}, "rms_displacement_along_one_axis_at_0_K_Å": {"Ac": 0.03, "O": 0.06, "S": 0.053, "F": 0.062}, "rms_displacement_by_axis_at_298_K_Å": {"Ac": {"c": 0.079, "perpendicular to c": 0.069}, "O": {"c": 0.086, "perpendicular to c": 0.089}, "S": {"c": 0.084, "perpendicular to c": 0.091}, "F": {"c": 0.136, "perpendicular to c": 0.082}}}, "structure": {"cell": {"a": 4.284, "c": 15.135}, "sites": [["Ac", "2d", "1/3", "2/3", 0.1329], ["Ac", "2d", "1/3", "2/3", 0.6034], ["O", "2d", "1/3", "2/3", 0.4403], ["S", "1a", 0, 0, 0], ["S", "2c", 0, 0, 0.266], ["F", "2d", "1/3", "2/3", 0.8665]], "relaxed_in": "r²SCAN", "starting_structure": "a calculated one from the Alexandria database"}, "ground_state": {"method": "r²SCAN", "program": "dft", "energy_above_hull_meV_per_atom": 11, "magnetic_order": "none"}, "notes_on_the_results": {"notes": ["The zone's boundary is listed only where a wave doubles the cell. The softest mode there has 89% of its kinetic energy on Ac, and moves the atoms mostly perpendicular to c.", "The spectrum has no gap wider than 6 cm⁻¹."]}, "run_times": {"this_property": ["r²SCAN single point, 13 runs (11 atoms, 96 k-points): 19 s to 2.6 min each on 4 vCPUs (Intel Xeon), summing to 24 min.", "r²SCAN single point, 30 runs (22 atoms, 48 k-points): 22 s to 2.8 min each on 16 vCPUs, summing to 28 min.", "r²SCAN DFPT permittivity and Born charges with their ground state (11 atoms, 54 k-points, 80-point k-mesh for the field's response in a reduced basis): 52 s on 16 vCPUs (AMD EPYC).", "phonopy, phonon spectrum and thermal properties from given force constants (11 atoms): 2 s on 4 vCPUs (AMD EPYC).", "phonopy, phonon density of states from given force constants (11 atoms): 2 s on 4 vCPUs (AMD EPYC).", "phonopy, phonon dispersion from given force constants (11 atoms): 2 s on 4 vCPUs (AMD EPYC).", "Together these used 9.2 vCPU-hours."]}}